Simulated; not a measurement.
{"series": "Crystals in Cmcm with 2 B and 2 X in the primitive cell (further candidates)", "what_changes": "the element X, and at times its site or the structure's type", "about": "These values are gathered from the members' own records, and the series may have further members that aren't given here. A pair of members is compared in the methods that have both. The methods disagree on it if two put it in opposite orders, each by more than any stated margin, and it's otherwise too close to tell if one is within that margin. Signs are counted likewise. A percentage is null where the mean size is within the margin. Agreement between methods doesn't show that they're right.", "quantities": [{"quantity": "the mean ρλ at 295 K, in 1e-16 Ω m²", "methods_and_checks": ["Plane-wave PAW DFT in our DFT code, on perfect crystals, each at its functional's own 0 K lattice."], "members": [{"member": "VB (space group Cmcm)", "r²SCAN": 13.4, "PBEsol": 12.7, "RPBE": 13.3, "r²SCAN with spin–orbit coupling": 13.5, "LAK": 13.6, "TASK": 13.5, "HSE06": 14.5, "r²SCAN in VASP": 13.3}, {"member": "NiB (space group Cmcm)", "note": "In HSE06 the program warned of a possible lower state, with a gap or unpaired spins, though true metals can get that warning too. A search of the primitive cell found none.", "r²SCAN": 10.8, "PBEsol": 10.8, "RPBE": 11.3, "r²SCAN with spin–orbit coupling": 11.0, "LAK": 10.9, "TASK": 10.6, "HSE06": 10.8}, {"member": "NbB (space group Cmcm)", "r²SCAN": 14.3, "PBEsol": 14.0, "RPBE": 14.4, "r²SCAN with spin–orbit coupling": 14.6, "LAK": 14.4, "TASK": 14.3, "HSE06": 14.6, "r²SCAN in VASP": 14.3}, {"member": "MoB (space group Cmcm)", "note": "In HSE06 the program warned of a possible lower state, with a gap or unpaired spins, though true metals can get that warning too. A search of the primitive cell found none.", "r²SCAN": 7.27, "PBEsol": 7.09, "RPBE": 7.29, "r²SCAN with spin–orbit coupling": 7.32, "LAK": 7.33, "TASK": 7.31, "HSE06": 7.47}, {"member": "TaB (space group Cmcm)", "r²SCAN": 14.5, "PBEsol": 14.2, "RPBE": 14.6, "r²SCAN with spin–orbit coupling": 16.8, "LAK": 14.7, "TASK": 14.7, "HSE06": 14.7}, {"member": "WB (space group Cmcm)", "note": "In HSE06 the program warned of a possible lower state, with a gap or unpaired spins, though true metals can get that warning too. A search of the primitive cell found none.", "r²SCAN": 7.17, "PBEsol": 6.96, "RPBE": 7.15, "r²SCAN with spin–orbit coupling": 7.34, "LAK": 7.23, "TASK": 7.26, "HSE06": 7.36}], "agreement": {"margin": 0.05, "all methods": {"on_each_member's_sign": {"agree": 6, "disagree": 0}, "on_each_pair's_order": {"agree": 14, "disagree": 0, "too_close_to_tell": 1}}, "PBEsol against r²SCAN": {"on_each_member's_sign": {"agree": 6, "disagree": 0}, "on_each_pair's_order": {"agree": 15, "disagree": 0}, "mean_difference": -0.282, "mean_absolute_difference_as_percent_of_the_mean_size": 2.5, "mean_absolute_difference_in_changes_between_members_as_percent_of_their_mean_size": 6.5}, "RPBE against r²SCAN": {"on_each_member's_sign": {"agree": 6, "disagree": 0}, "on_each_pair's_order": {"agree": 15, "disagree": 0}, "mean_difference": 0.1, "mean_absolute_difference_as_percent_of_the_mean_size": 1.2, "mean_absolute_difference_in_changes_between_members_as_percent_of_their_mean_size": 5.7}, "r²SCAN with spin–orbit coupling against r²SCAN": {"on_each_member's_sign": {"agree": 6, "disagree": 0}, "on_each_pair's_order": {"agree": 14, "disagree": 0, "too_close_to_tell": 1}, "mean_difference": 0.52, "mean_absolute_difference_as_percent_of_the_mean_size": 4.6, "mean_absolute_difference_in_changes_between_members_as_percent_of_their_mean_size": 19.7}, "LAK against r²SCAN": {"on_each_member's_sign": {"agree": 6, "disagree": 0}, "on_each_pair's_order": {"agree": 15, "disagree": 0}, "mean_difference": 0.12, "mean_absolute_difference_as_percent_of_the_mean_size": 1.1, "mean_absolute_difference_in_changes_between_members_as_percent_of_their_mean_size": 1.9}, "TASK against r²SCAN": {"on_each_member's_sign": {"agree": 6, "disagree": 0}, "on_each_pair's_order": {"agree": 14, "disagree": 0, "too_close_to_tell": 1}, "mean_difference": 0.0383, "mean_absolute_difference_as_percent_of_the_mean_size": 0.9, "mean_absolute_difference_in_changes_between_members_as_percent_of_their_mean_size": 3.9}, "HSE06 against r²SCAN": {"on_each_member's_sign": {"agree": 6, "disagree": 0}, "on_each_pair's_order": {"agree": 15, "disagree": 0}, "mean_difference": 0.332, "mean_absolute_difference_as_percent_of_the_mean_size": 3.0, "mean_absolute_difference_in_changes_between_members_as_percent_of_their_mean_size": 9.7}, "r²SCAN in VASP against r²SCAN": {"on_each_member's_sign": {"agree": 2, "disagree": 0}, "on_each_pair's_order": {"agree": 1, "disagree": 0}, "mean_difference": -0.05, "mean_absolute_difference_as_percent_of_the_mean_size": 0.4, "mean_absolute_difference_in_changes_between_members_as_percent_of_their_mean_size": 11.1}}}, {"quantity": "the bulk's mean phonon-limited resistivity at 295 K, in µΩ cm", "methods_and_checks": ["Plane-wave PAW DFT in our DFT code, on perfect crystals, each at its functional's own 0 K lattice. The linearised Boltzmann equation was solved with harmonic phonons and their couplings from density-functional perturbation theory. It leaves out thermal expansion, anharmonicity, defects, and scattering by other electrons or by spins. A mean resistivity is that of the mean conductivity. A mean free path is the Fermi surface's ρλ over the resistivity, unless it's weighted by the current. This method missed its lab check. At room temperature the main method differed from the measured phonon-limited resistivities of 10 compounds by a factor of 1.6 on average (7 too low). Studies of one compound can differ by 70%. It differed from 16 less certain values, most of which include defects' resistance, by a factor of 1.9 on average (15 too low)."], "members": [{"member": "VB (space group Cmcm)", "r²SCAN": 9.85, "PBEsol": 8.79, "RPBE": 10.3}, {"member": "NiB (space group Cmcm)", "r²SCAN": 9.51, "PBEsol": 9.8, "RPBE": 11.0}, {"member": "NbB (space group Cmcm)", "r²SCAN": 9.44, "PBEsol": 8.68, "RPBE": 9.91, "r²SCAN with spin–orbit coupling": 9.75}, {"member": "MoB (space group Cmcm)", "r²SCAN": 12.5, "PBEsol": 12.2, "RPBE": 13.9, "r²SCAN with spin–orbit coupling": 12.7}, {"member": "TaB (space group Cmcm)", "r²SCAN": 8.81, "PBEsol": 8.32, "RPBE": 9.47, "r²SCAN with spin–orbit coupling": 10.8}, {"member": "WB (space group Cmcm)", "r²SCAN": 12.9, "PBEsol": 12.9, "RPBE": 14.7, "r²SCAN with spin–orbit coupling": 14.3}], "agreement": {"margin": 0.05, "all methods": {"on_each_member's_sign": {"agree": 6, "disagree": 0}, "on_each_pair's_order": {"agree": 13, "disagree": 2}}, "PBEsol against r²SCAN": {"on_each_member's_sign": {"agree": 6, "disagree": 0}, "on_each_pair's_order": {"agree": 14, "disagree": 1}, "mean_difference": -0.387, "mean_absolute_difference_as_percent_of_the_mean_size": 4.6, "mean_absolute_difference_in_changes_between_members_as_percent_of_their_mean_size": 30.8}, "RPBE against r²SCAN": {"on_each_member's_sign": {"agree": 6, "disagree": 0}, "on_each_pair's_order": {"agree": 14, "disagree": 1}, "mean_difference": 1.05, "mean_absolute_difference_as_percent_of_the_mean_size": 10.0, "mean_absolute_difference_in_changes_between_members_as_percent_of_their_mean_size": 35.2}, "r²SCAN with spin–orbit coupling against r²SCAN": {"on_each_member's_sign": {"agree": 4, "disagree": 0}, "on_each_pair's_order": {"agree": 5, "disagree": 1}, "mean_difference": 0.975, "mean_absolute_difference_as_percent_of_the_mean_size": 8.9, "mean_absolute_difference_in_changes_between_members_as_percent_of_their_mean_size": 42.1}}}, {"quantity": "the mean resistivity of a 10 nm square line with diffuse walls at 295 K, in µΩ cm", "methods_and_checks": ["Plane-wave PAW DFT in our DFT code, on perfect crystals, each at its functional's own 0 K lattice. Each film or square line is a flawless single crystal at 295 K, with the bulk's bands, and with walls that are assumed to scatter every electron diffusely. Grain boundaries, liners, surface states and confinement are left out, so the narrowest widths only show that model's limit. It's solved in the relaxation-time approximation, in which each state takes the transport time of the nearest patch of the Fermi surface in the bulk's full Boltzmann solution for scattering by phonons. A mean is over 192 evenly spread orientations, as for long grains in series. This model passed its lab check on elemental metals' films. With diffuse faces the main method differed from 16 measured rises in resistivity of thin single-crystal films, of 6 elemental metals and nearly all from one laboratory, by 39% on average (12 too low), where our limit for passing is 50%, and gave about half of the one magnet's. It differed from 12 less certain values by a factor of 1.5 on average. An earlier study of this model missed a stricter limit on more films. Lines are unchecked. No compound has a firm check."], "members": [{"member": "VB (space group Cmcm)", "r²SCAN": 24.1, "PBEsol": 22.2, "RPBE": 24.5}, {"member": "NiB (space group Cmcm)", "r²SCAN": 20.9, "PBEsol": 21.3, "RPBE": 22.8}, {"member": "NbB (space group Cmcm)", "r²SCAN": 24.5, "PBEsol": 23.3, "RPBE": 25.0, "r²SCAN with spin–orbit coupling": 25.0}, {"member": "MoB (space group Cmcm)", "r²SCAN": 20.4, "PBEsol": 19.8, "RPBE": 21.8, "r²SCAN with spin–orbit coupling": 20.8}, {"member": "TaB (space group Cmcm)", "r²SCAN": 24.0, "PBEsol": 23.1, "RPBE": 24.8, "r²SCAN with spin–orbit coupling": 28.5}, {"member": "WB (space group Cmcm)", "r²SCAN": 20.6, "PBEsol": 20.3, "RPBE": 22.3, "r²SCAN with spin–orbit coupling": 22.5}], "agreement": {"margin": 0.2, "all methods": {"on_each_member's_sign": {"agree": 6, "disagree": 0}, "on_each_pair's_order": {"agree": 12, "disagree": 1, "too_close_to_tell": 2}}, "PBEsol against r²SCAN": {"on_each_member's_sign": {"agree": 6, "disagree": 0}, "on_each_pair's_order": {"agree": 12, "disagree": 0, "too_close_to_tell": 3}, "mean_difference": -0.75, "mean_absolute_difference_as_percent_of_the_mean_size": 3.9, "mean_absolute_difference_in_changes_between_members_as_percent_of_their_mean_size": 42.5}, "RPBE against r²SCAN": {"on_each_member's_sign": {"agree": 6, "disagree": 0}, "on_each_pair's_order": {"agree": 12, "disagree": 0, "too_close_to_tell": 3}, "mean_difference": 1.12, "mean_absolute_difference_as_percent_of_the_mean_size": 5.0, "mean_absolute_difference_in_changes_between_members_as_percent_of_their_mean_size": 34.3}, "r²SCAN with spin–orbit coupling against r²SCAN": {"on_each_member's_sign": {"agree": 4, "disagree": 0}, "on_each_pair's_order": {"agree": 4, "disagree": 1, "too_close_to_tell": 1}, "mean_difference": 1.83, "mean_absolute_difference_as_percent_of_the_mean_size": 8.2, "mean_absolute_difference_in_changes_between_members_as_percent_of_their_mean_size": 87.3}}}]}